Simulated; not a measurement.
{"formula": "Sr4Zr4O11", "space_group": "Pm", "property": "vacancy", "of": {"defect": "Zr vacancy", "charge": 0}, "method": {"name": "r²SCAN supercell, relaxed in a fixed cell", "program": "dft", "known_error": "In 25 pure metals the vacancy's energy was 0.3 eV from the measured one on average and up to 1.1 eV off, and five vacancies other than O's in compounds with a gap were 0.2 to 1.1 eV too low; no alloy or metallic compound was checked, and of magnetic compounds only two oxides, whose O vacancies were 0.3 and 0.9 eV too high."}, "notes": ["Only the neutral defect was calculated, though in a crystal with a gap a charged one may cost less.", "An element's sites are numbered in the order in which the structure lists them."], "caution": "The crystal's structure or ground state is in some doubt; see the notes after the results.", "values": {"formation_energy_with_its_atom_put_in_its_element_eV": null, "element_as": null, "change_of_net_moment_muB": null}, "structure": {"cell": {"a": 5.8, "b": 8.219, "c": 5.841, "beta": 90.09}, "sites": [["Sr", "1a", 0, 0, 0], ["Sr", "1a", 0.4911, 0, 0.5046], ["Sr", "1b", 0.4974, 0.5, 0.4575], ["Sr", "1b", 0.9775, 0.5, 0.942], ["Zr", "2c", 0.4949, 0.2492, 0.9752], ["Zr", "2c", 0.9938, 0.2507, 0.4728], ["O", "1a", 0.5713, 0, 0.9492], ["O", "1a", 0.9277, 0, 0.4508], ["O", "1b", 0.0622, 0.5, 0.492], ["O", "2c", 0.2116, 0.2134, 0.7583], ["O", "2c", 0.2835, 0.2164, 0.2567], ["O", "2c", 0.7112, 0.2834, 0.6877], ["O", "2c", 0.7797, 0.2866, 0.1867]], "relaxed_in": "r²SCAN", "starting_structure": "a calculated one from the Open Quantum Materials Database"}, "ground_state": {"method": "r²SCAN", "program": "dft", "energy_above_hull_meV_per_atom": 57, "magnetic_order": "none"}, "notes_on_the_results": {"notes": ["Its energy isn't settled. The electrons or holes that it frees crowd the bands of so small a supercell, which can make its energy far too high. In a supercell of 76 atoms that repeats every 11.6 Å, the calculation gave 2.54 eV for the vacancy on Zr1, against ω-Zr (space group P6/mmm, lower in r²SCAN than its usual form). That is after 1.28 eV was taken off, by an estimate, for electrons or holes that crowd the bands. A lone vacancy's energy in this crystal may be very different, so nothing here counts as a value. A learned potential (PET-OMat) gave DFT its first guess. Ten further starting structures for DFT, on one of the sites, had a new bond or two between the vacancy's anions, or one anion moved into the empty site. Those gave no clearly lower form.", "The remaining notes are on the crystal's structure and ground state.", "In r²SCAN, a gap as narrow as this crystal's is often half the real one, or less."]}, "run_times": {"this_property": ["The learned potential PET-OMat, relaxations of a supercell with a vacancy (75 atoms, 2 defect positions): 2.9 min on 16 vCPUs (AMD EPYC).", "r²SCAN relaxation in a fixed cell, 25 runs (2×2×2 k-mesh): from 59 s (75 atoms, 13 steps) to 4.2 min (75 atoms, spin-polarised, 8 steps) on 16 vCPUs, summing to 58 min.", "r²SCAN single point, 28 runs: from 13 s (19 atoms, 192 k-points) to 3.8 min (75 atoms, 2×2×2 k-mesh, spin-polarised) on 16 vCPUs, summing to 57 min.", "r²SCAN single point (19 atoms, 32 k-points): 23 s on 4 vCPUs (Intel Xeon Platinum 8175M).", "Together these used 32 vCPU-hours.", "Its runs, timed or not, include those on the perfect crystal, but not any shared ones behind its element's energy."]}}